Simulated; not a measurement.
{"fragment": "SiBrI", "formula": "SiBrI", "face": "C54-TiSi₂(111)", "about": "Part of a network of reactions for the thermal atomic layer deposition of TiSi2 on itself. The slab was cut from the crystal at rev-vdW-DF2's lattice (a = 4.805, b = 8.267, c = 8.541 Å), and is 6.9 Å thick, with its lowest 42% of atoms held and Si outermost. In rev-vdW-DF2 it had the lowest surface energy of 26 endings of 9 low-index faces that aren't polar, each in its smallest cell, at chemical potentials midway between those of the film's equilibria with its two neighbouring solids. In rev-vdW-DF2's tests of this slab with Cl, CO and an adatom, a finer k-mesh than the energies' moved an energy of adsorption by up to 0.01 eV (1.1%), a wider cell (where the site was the same) by 0.006 eV (0.5%), and more held layers by 0.04 eV (3.5%), where the percentages are of those energies' mean size. The film is taken to be this form of the crystal, though it may grow in another, or be amorphous.", "method": "Plane-wave PAW DFT. rev-vdW-DF2 made the structures and vibrations, from starts that learned potentials proposed, and r²SCAN+rVV10, optB88-vdW and RPBE are single points on those structures. optB88-vdW is close kin to rev-vdW-DF2, so their agreement shows little, and RPBE has no dispersion, so it binds large fragments too weakly. A star marks what is adsorbed. Each fragment is alone in its cell on a clean face, where a film that grows is crowded and rough. Energies are electronic, with no zero-point energy unless they say so. The slab is Ti24Si48, with its lowest 30 atoms held, in a cell of 1.36 nm² by 22.5 Å, with a dipole correction. Its k-mesh is 2×2 shifted for structures and 3×3 for energies, which are extrapolated from a Gaussian smearing of 0.2 eV. Each energy had a search for lower electronic states. rev-vdW-DF2's also tested for a magnet, and the other methods have spin only where it found one. Free molecules and solids were relaxed in rev-vdW-DF2 too, in cells and meshes of their own, and each method has one cutoff for them and the slab. Atoms count as bonded within 1.22 times the sum of their covalent radii plus 0.1 Å, and hollows of different stacking aren't told apart. Wavenumbers are with the slab held still, so by the reduced mass the stretch of a bond to one of its atoms is too low, by up to about half where that atom is much the lighter.", "search": "The learned potential PET-MAD relaxed 112 starts, which were made by docking it at random sites. It then tried 64 changes to the lowest. Another learned potential relaxed 144 more starts. DFT relaxed 5 of the proposed structures.", "known_errors": ["Against 9 binding energies of H, O and small molecules on Ru, Rh and Ir, derived from measurements, the mean absolute error was 0.33 eV (29% of the mean size) in rev-vdW-DF2, 0.49 (43%) in r²SCAN+rVV10, 0.33 (29%) in optB88-vdW and 0.29 (25%) in RPBE. In rev-vdW-DF2, all of them were too strong. RPBE's error is mostly that of NH₃ and two alkanes, which it binds too weakly or not at all. In rev-vdW-DF2, 7 differences between them of over 0.2 eV (0.61 on average) were 25% off, and 100% had the right sign. So rev-vdW-DF2 missed our pass mark (0.2 eV and 25%, with differences under 50% off and 85% right in sign). Trends between faces are barely tested. No measured case had a halogen, a precursor or a large ligand, or was on Mo or a compound.", "A random 75 early fragments were searched again, about three times as hard and from another seed. In rev-vdW-DF2 that found a state over 0.1 eV lower (3% of a mean formation energy) in 6 of them, by at most 0.8 eV. The larger ones among them had had about 50 to 65 starts on PET-MAD, where later ones have 112."], "first_starts_that_became_something_else_on_PET-MAD": {"SiBr* + I*": 18, "SiI* + Br*": 11, "Br* + I* + Si*": 3}, "formation_energy_eV": {"reaction": "HBr(g) + SiH4(g) + HI(g) → SiBrI* + 3 H2(g)", "rev-vdW-DF2": -2.28, "r²SCAN+rVV10": -2.23, "optB88-vdW": -2.27, "RPBE": -1.39, "range": "0.89 eV, 44% of their mean size (0.05 eV without RPBE)", "signs": "agree"}, "in_rev-vdW-DF2": {"bonded": "Si to 2 Si and 1 Ti", "bonds_to_the_slab_Å": {"Si2–Ti(s)": [2.48], "Si2–Si(s)": [2.54, 2.88]}, "own_bonds_Å": {"Br1–Si2": 2.28, "Si2–I3": 2.53}, "bader_charge_e": -0.3, "bader_charges_e": {"Br1": -0.62, "Si2": 0.74, "I3": -0.41}, "work_function_eV": {"clean": 4.68, "with_it": 4.85}, "d_band_centre_of_the_bonded_atoms_when_clean_eV": 1.13, "largest_move_of_a_slab_atom_Å": 0.05, "wavenumbers_cm-1": "16 26 35 67 83 123 180 324 393", "poses_and_their_eV_above_it_on_the_structures_mesh": [["Si to 2 Si and 1 Ti", 0.0], ["Si to 2 Si and 1 Ti", 0.38]], "structure_Å": "Br1 0.00 0.00 2.61; Si2 0.40 1.85 1.34; I3 1.80 3.21 2.94; Ti(s) -0.26 2.54 -0.96; Si(s) 1.70 0.98 -0.66; Si(s) -1.93 0.85 -0.03"}, "doubts": ["Some of these results are doubtful; see the notes after them."], "notes_on_the_results": {"doubts": ["In DFT 2 of its 5 starts didn't stay whole, and the lowest of those became SiBr* + I*, so this minimum may be a high and short-lived one, whose energy is no guide to how strongly the face binds it."]}, "run_times": ["a search for a fragment's poses with the learned potential PET-MAD (75 atoms): 261 s on 16 vCPUs (AMD EPYC).", "relaxations with a learned potential, and not DFT (75 atoms): 12 s on one shared H100.", "rev-vdW-DF2 relaxation of a slab, 6 runs (72 to 75 atoms): 25 to 138 s each on 16 vCPUs (AMD EPYC).", "rev-vdW-DF2 single point on a slab, with a search for lower electronic states, 3 runs (72 to 75 atoms): 15 to 425 s each on 16 vCPUs (AMD EPYC, Intel Xeon).", "r²SCAN+rVV10 single point on a slab, with a search for lower electronic states, 2 runs (72 to 75 atoms): 68 to 106 s each on 16 vCPUs (AMD EPYC).", "optB88-vdW single point on a slab, with a search for lower electronic states, 2 runs (72 to 75 atoms): 23 to 101 s each on 16 vCPUs (AMD EPYC, Intel Xeon).", "RPBE single point on a slab, with a search for lower electronic states, 2 runs (72 to 75 atoms): 31 to 47 s each on 16 vCPUs (AMD EPYC).", "rev-vdW-DF2 force constants of an adsorbate by finite differences in the DFT code (75 atoms): 163 s on 16 vCPUs (AMD EPYC)."]}